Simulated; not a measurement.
{"material": "amorphous Sb₁₃Ga₁₂Se₄₇.₂Te₂₇.₈", "family": "chalcogenide glasses", "design": {"Ge": 0, "As": 0, "Sb": 13, "Si": 0, "Ga": 12, "chalcogens": {"Se": 63, "Te": 37}}, "nominal_atomic_percent": {"Sb": 13, "Ga": 12, "Se": 47.25, "Te": 27.75}, "method": "One small cell of this glass, which a learned potential quenched from the melt. r²SCAN-D3 in the DFT code relaxed the atoms without spin, in a cell whose volume the potential had set, and HSE06 was run on the result. A gap lies between a cell's highest filled and lowest empty levels at Γ. The gap without tail states leaves about four orbitals per hundred atoms out of each band. The formation energy is from the elements' crystals, with no correction. The quench is many orders of magnitude faster than any real melt's, and the glass has no hydrogen or pores, so a deposited film may be denser or lighter. This composition may crystallise or unmix when it is really melted. In tests r²SCAN-D3 lowered the potential's resting cells by 20 to 75 meV/atom, so the potential's structures are approximate. No glass with Sb and without Ge was compared with measurements. In such selenides this potential has given Sb four Se at 2.72 Å, where measured Ge–Ga–Sb–Se glasses have three at 2.58 Å, so this network may be its artefact.", "check_against_measurements": "None of these values has been checked against measurements.", "atoms_in_the_cell": {"Ga": 9, "Sb": 11, "Se": 38, "Te": 23}, "shows_crystalline_order": false, "formation_energy_ev_per_atom": -0.183, "relaxation": {"converged": true, "steps": 12, "energy_change_ev": -3.188, "largest_force_left_ev_per_angstrom": 0.058}, "structure_from_the_learned_potential": {"cubic_cell_side_angstrom": 13.628, "positions_angstrom": {"Ga": [[7.581, 6.211, 12.929], [10.978, 4.911, 12.483], [11.962, 3.69, 2.527], [13.568, 7.287, 3.29], [3.149, 8.625, 4.109], [6.943, 0.458, 3.369], [8.573, 4.836, 1.885], [8.221, 3.49, 10.389], [12.589, 10.026, 2.003]], "Sb": [[6.667, 10.145, 4.725], [10.664, 0.797, 10.812], [2.544, 7.036, 10.54], [5.089, 7.098, 1.502], [1.941, 9.031, 0.105], [13.076, 11.618, 12.297], [12.623, 0.654, 7.432], [0.322, 1.664, 12.691], [2.273, 4.242, 8.075], [3.832, 9.28, 7.643], [5.954, 5.908, 8.482]], "Se": [[11.005, 9.147, 7.057], [2.583, 1.673, 8.788], [9.794, 6.433, 0.399], [3.959, 4.268, 5.985], [0.616, 11.548, 1.16], [8.895, 10.206, 10.335], [0.711, 5.11, 10.626], [4.287, 4.718, 10.063], [9.561, 2.932, 12.317], [0.028, 3.647, 6.583], [11.813, 5.717, 3.973], [5.426, 8.241, 9.492], [4.46, 12.487, 13.211], [5.114, 7.959, 5.498], [0.707, 8.917, 11.423], [9.378, 3.583, 8.271], [12.876, 9.365, 4.301], [2.019, 7.384, 7.907], [7.099, 2.598, 4.512], [1.709, 0.473, 7.017], [7.58, 0.672, 1.029], [6.505, 8.293, 13.354], [8.541, 12.513, 4.302], [7.819, 5.865, 10.54], [4.231, 9.558, 2.162], [4.588, 13.402, 3.272], [6.56, 4.454, 0.556], [2.665, 2.915, 12.356], [2.077, 6.518, 3.863], [9.756, 2.855, 2.323], [12.256, 12.486, 5.513], [13.421, 1.883, 3.225], [7.555, 10.453, 7.187], [3.054, 6.591, 13.501], [11.556, 0.057, 13.216], [12.809, 2.207, 10.369], [1.483, 13.124, 11.662], [13.175, 7.868, 0.936]], "Te": [[12.337, 5.778, 6.611], [6.865, 11.975, 0.39], [7.393, 13.118, 10.496], [4.297, 12.205, 5.505], [13.211, 9.717, 8.223], [7.797, 5.989, 4.115], [11.917, 6.031, 10.302], [2.918, 11.41, 9.54], [6.647, 12.781, 7.749], [9.598, 8.136, 8.918], [10.855, 0.1, 3.82], [4.394, 10.404, 11.636], [8.758, 8.475, 3.531], [9.575, 1.185, 7.604], [1.862, 10.652, 5.151], [5.566, 2.344, 6.518], [3.349, 1.709, 0.905], [10.316, 9.648, 12.433], [2.02, 3.14, 2.869], [13.13, 4.427, 0.287], [6.127, 1.964, 10.591], [10.129, 10.782, 1.357], [12.037, 12.085, 9.26]]}}, "structure_relaxed_by_dft": {"cubic_cell_side_angstrom": 13.628, "positions_angstrom": {"Ga": [[7.493, 6.136, 12.82], [11.063, 4.791, 12.32], [11.975, 3.564, 2.489], [0.042, 7.359, 3.368], [3.179, 8.909, 4.068], [7.016, 0.772, 3.311], [8.58, 4.847, 1.824], [8.037, 3.248, 10.468], [12.382, 9.938, 2.019]], "Sb": [[6.571, 10.44, 4.717], [10.764, 0.953, 10.948], [2.569, 7.104, 10.549], [5.101, 7.105, 1.561], [1.956, 8.937, 0.157], [12.996, 11.639, 12.237], [12.6, 0.83, 7.536], [0.462, 1.832, 12.959], [2.09, 4.379, 7.875], [4.031, 9.364, 7.771], [5.806, 5.595, 8.181]], "Se": [[10.929, 9.042, 7.11], [2.709, 1.913, 8.541], [9.772, 6.268, 0.171], [4.209, 4.828, 5.967], [0.219, 11.581, 1.12], [8.964, 9.646, 10.693], [0.832, 5.063, 10.516], [4.152, 4.575, 9.862], [9.556, 2.846, 12.35], [13.587, 3.364, 6.358], [11.914, 5.723, 3.812], [5.636, 8.073, 9.287], [4.56, 12.219, 13.374], [5.083, 8.334, 5.611], [0.734, 8.887, 11.465], [9.085, 3.244, 8.294], [12.822, 9.404, 4.318], [2.08, 7.645, 7.891], [7.327, 2.802, 4.591], [1.545, 0.463, 7.079], [7.064, 1.16, 0.86], [6.623, 8.269, 13.433], [8.532, 12.557, 3.836], [7.703, 5.636, 10.486], [4.56, 9.603, 2.246], [4.827, 13.37, 3.249], [6.544, 4.423, 0.549], [2.74, 2.983, 12.606], [2.227, 6.743, 3.906], [9.735, 2.876, 2.455], [12.031, 12.52, 5.773], [13.353, 1.725, 3.117], [7.46, 10.87, 7.25], [3.033, 6.566, 13.536], [11.331, 13.444, 13.192], [13.054, 2.131, 10.549], [1.723, 12.937, 11.873], [13.225, 7.821, 1.005]], "Te": [[12.083, 5.38, 6.397], [7.143, 12.422, 0.038], [7.411, 13.045, 10.802], [4.134, 12.383, 5.511], [13.091, 9.752, 8.35], [7.753, 6.198, 3.994], [12.045, 5.994, 10.137], [2.917, 11.868, 9.899], [6.852, 13.291, 7.613], [9.501, 7.911, 8.89], [11.058, 13.18, 3.54], [4.499, 10.311, 11.689], [8.934, 8.684, 4.183], [9.453, 0.902, 7.426], [1.775, 10.94, 4.851], [5.376, 2.574, 6.275], [3.365, 1.832, 1.21], [10.913, 9.251, 12.351], [1.948, 3.036, 3.187], [13.132, 4.434, 0.255], [5.944, 1.736, 10.799], [9.855, 9.94, 1.218], [11.946, 12.081, 9.26]]}}, "run_times": ["a learned potential's quench at 0.5 K/ps in LAMMPS, 4 melts to a run, 4 runs (400 atoms): 4,925 to 5,523 s each on 4 vCPUs (AMD EPYC).", "a learned potential's quench of 6 small cells in LAMMPS (80 atoms): 211 s on 4 vCPUs (AMD EPYC).", "r²SCAN-D3 relaxation, 6 runs (79 to 81 atoms): 310 to 751 s each on 16 vCPUs (Intel Xeon).", "r²SCAN-D3 single point, 6 runs (79 to 81 atoms): 10 to 33 s each on 16 vCPUs (AMD EPYC, Intel Xeon).", "HSE06 single point, 6 runs (79 to 81 atoms): 41 to 75 s each on 16 vCPUs (Intel Xeon)."]}